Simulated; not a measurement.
{"formula": "RhPd2Pt6", "space_group": "C2/m", "property": "magnetic moments under pressure", "method": {"name": "r²SCAN, from cells of slightly less and more volume with the shape and atoms relaxed, at 0 K", "program": "dft", "known_error": "In our tests of r²SCAN on three strongly magnetic metals, the net moment's fall with pressure was within 12% of the measured one in two of them, but three times too small in YFe₂, and in 29 crystals whose d ln m/d ln V was 1 or more, another meta-GGA found no magnetic order in half, and typically differed by a factor of two in the rest."}, "notes": ["The values leave out spin–orbit coupling.", "The remaining notes are on the crystal's structure and ground state.", "The magnetic orders were compared without spin–orbit coupling, which is strong on Rh, and can change which is lowest.", "r²SCAN can give a metal moments that are too large, or that the real one lacks, and can choose the wrong order."], "values": {"log_moment_slope_with_log_volume": 6.94, "hydrostatic_bulk_modulus_GPa": 230}, "structure": {"cell": {"a": 14.381, "b": 2.769, "c": 8.328, "beta": 124.9}, "sites": [["Rh", "2a", 0, 0, 0], ["Pd", "4i", 0.3346, 0, 1], ["Pt", "4i", 0.0012, 0, 0.6705], ["Pt", "4i", 0.3329, 0, 0.3323], ["Pt", "4i", 0.3358, 0, 0.6722]], "relaxed_in": "r²SCAN", "starting_structure": "a calculated one from the Alexandria database"}, "ground_state": {"method": "r²SCAN", "program": "dft", "energy_above_hull_meV_per_atom": 21, "magnetic_order": "ferromagnetic"}, "notes_on_the_results": {"notes": ["With 2% less and more volume (steps of 0.02 in ln V), and the shape and atoms relaxed, in the same magnetic order, the pressure changes by +4.80 and −4.40 GPa, which is a bulk modulus of 230 GPa. Each 1% of volume changes a by 0.34%, b by 0.31% and c by 0.33%, and the angles too.", "The integral of the spin density's size, which is 0.55 μB per atom, changes by −16.26% when squeezed and by +11.52% when stretched, so d ln m/d ln V is 6.94. The net moment changes by −0.752 and +0.528 μB per formula unit."]}, "run_times": {"this_property": ["r²SCAN relaxation in a fixed cell, 9 runs (9 atoms, 648 k-points, spin-polarised): from 48 s (2 steps) to 81 s (3 steps) on 16 vCPUs (Intel Xeon), summing to 9.6 min."]}}